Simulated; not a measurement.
{"formula": "La4RhSi3", "space_group": "Pmm2", "property": "plasma frequency and Fermi velocity", "method": {"name": "r²SCAN", "program": "The DFT code and BoltzTraP2 26.3.1", "known_error": "In our tests on 28 metals, its plasma frequencies missed the measured ones by 13% in the median and were mostly too high, most of all in the magnets Fe and FeSn, at 1.7 and 2.6 times the measured."}, "notes": ["BoltzTraP2 interpolated the bands from 448 irreducible k-points. The sums over the Fermi surface are at 300 K, without spin–orbit coupling. The plasma frequency is Drude's, unscreened. All electrons are taken to have one mean free path λ, which isn't calculated. Correlations that make electrons heavier are left out.", "These are the figures of the magnetic order that is given, and can change much with that order.", "The remaining notes are on the crystal's structure and ground state.", "r²SCAN can give a metal moments that are too large, or that the real one lacks, and can choose the wrong order."], "caution": "The crystal's structure or ground state is in some doubt; see the notes after the results.", "values": {"plasma_frequency_eV": 2.3, "rms_fermi_velocity_1e5_m_per_s": 2.69, "resistivity_times_mean_free_path_1e-16_ohm_m2": 27.7, "lowest_plasma_frequency_eV": 1.2, "highest_plasma_frequency_eV": 3.11, "resistivity_times_mean_free_path_along_best_axis_1e-16_ohm_m2": 17.0, "resistivity_times_mean_free_path_along_worst_axis_1e-16_ohm_m2": 78.0, "spin_polarisation_of_current_percent": 6}, "structure": {"cell": {"a": 4.077, "b": 4.48, "c": 11.182}, "sites": [["La", "1a", 0, 0, 0], ["La", "1b", 0, 0.5, 0.4904], ["La", "1c", 0.5, 0, 0.7066], ["La", "1d", 0.5, 0.5, 0.216], ["Rh", "1a", 0, 0, 0.2801], ["Si", "1b", 0, 0.5, 0.7868], ["Si", "1c", 0.5, 0, 0.4102], ["Si", "1d", 0.5, 0.5, 0.9173]], "relaxed_in": "r²SCAN", "starting_structure": "a calculated one from the Alexandria database"}, "ground_state": {"method": "r²SCAN", "program": "dft", "energy_above_hull_meV_per_atom": 69, "magnetic_order": "ferromagnetic", "kind_of_order_is_decided_in_this_method": false}, "notes_on_the_results": {"notes": ["The plasma frequency is 3.11 eV along a, 2.19 along b and 1.20 along c, with a root mean square of 2.30.", "The resistivity times λ is 17.0 × 10⁻¹⁶ Ω m² along a, 27.3 along b and 78.0 along c, with a harmonic mean of 27.7.", "The mean plasma frequency is 1.67 eV for the majority spin and 1.58 eV for the minority spin, which add in squares. In these sums the two spins have 0.38 and 0.33 states per eV and atom, with root-mean-square velocities of 2.68 and 2.70 × 10⁵ m/s. With one relaxation time, the current's spin polarisation is 6%, in favour of the majority spin.", "The remaining notes are on the crystal's structure and ground state.", "The magnetic order is undecided, since the lowest states are too close to rank with confidence."]}, "run_times": {"this_property": ["r²SCAN single point with band energies, 5 runs (8 atoms, 504 k-points, spin-polarised): from 60 s (bands at 195 k-points) to 95 s (bands at 320 k-points) on 16 vCPUs (AMD EPYC), summing to 6.4 min.", "BoltzTraP2, band interpolation and Boltzmann transport, 3 runs (8 atoms, 11 bands): from 4 s (72 irreducible k-points) to 5 s (448 irreducible k-points) on 4 vCPUs (AMD EPYC), summing to 13 s.", "Together these used 1.7 vCPU-hours."]}}